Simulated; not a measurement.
{"property": "binding energies and charge levels of a defect pair", "host": "cuprite Cu₂O", "formula": "Cu2O", "space_group": "Pn-3m", "defect": "Cl on a site of O next to Cl on a site of O", "symbol": "Cl_O–Cl_O", "method": "The defects' values and the gaps are calculated by DFT, and not measured. The main ones are the hybrid HSE06's, with r²SCAN's beside them where those were obtained. The program is the DFT code, a plane-wave PAW code, at 420 eV, with one mean-value k-point in each supercell. In every functional the cell is held at r²SCAN's lattice, and the host's sites and the distances between them are r²SCAN's. At each charge r²SCAN relaxed many starts in the small cell (sites, bonds made or broken, spins and random moves), and the best of those in the main cell. HSE06 then relaxed the best few at the charges that might be stable, with further starts where a carrier might settle on one atom. Charged cells have Kumagai and Oba's correction (Phys. Rev. B 89, 195205), by our own code, with the static permittivity. Band edges are the perfect crystal's in the same functional, a hybrid's from a coarse mesh plus r²SCAN's change to a fine one, and they aren't shifted to the measured gap. As a check of the size, r²SCAN's lowest structures were relaxed again in the large cell. There is no spin–orbit coupling, dispersion term or vibrational energy. Each run's spin is collinear and fixed. Open shells with no net spin were tried only on dangling bonds in a covalent crystal, or where some moments had turned over by themselves. Holes on separate anions were mostly tried only with parallel spins, so their net spin is undecided.", "known_error": "Against 60 measured levels of pairs, most of them in Si and none a deep one in an oxide, this method's HSE06 missed by 0.09 eV on average and by at most 0.42, so close levels or spins may be in the wrong order, and 14 of the 60 came out metastable or at or beyond a band's edge. Against 18 measured binding energies HSE06 missed by 0.21 eV on average and by at most 0.74, nearly always binding too strongly. Other functionals' values weren't checked against measurements. Levels in wide-gap oxides and nitrides are probably less sure, since they move with the share of exact exchange. The large cell moved about 95% of r²SCAN's levels and bindings by 0.09 eV or less, though it tends to move a layered host's further. Searching 61 defects again, with three times the random moves, found a lower state in HSE06 for 5 of them, by 0.2 to 0.5 eV, and at 7 of 183 stable charges.", "definitions": "The two parts are nearest neighbours of their kinds of site, and an interstitial lies beside its partner or on an atom beside it. A binding energy is the separate parts' energy less the pair's, so it's positive where they attract. At a fixed charge the parts share it in the cheapest way that their counted states allow, which may leave a hole (h⁺) or an electron (e⁻) to the crystal. At a given Fermi level each has its own stable charge, and electrons come and go at that level. A neutral defect is the lowest of its neutral state and its charged ones with their carriers given to the crystal, at the band's edge or self-trapped. Each charge has the lowest sites, shape and spin that were found for it, so a level may join states on unlike sites. Levels are thermodynamic. Stable charges, structures and unlabelled values are HSE06's. A level at or just beyond an edge is of a localised state, and may lie inside the real gap, above all where HSE06's is too narrow. Another functional's values are for the same charges, from its own valence band, and may lie outside its own gap. They're left out where no such state was obtained in it, or its lowest isn't counted. A state isn't counted if a carrier has over 30% of its weight spread on the far half of the atoms, so shallow, hydrogen-like levels are missing, and such a donor or acceptor shows as charged across the gap. Nor is one in which the host breaks down at an extreme charge, by joining its anions with more holes than the parts bring or by further atoms leaving their sites, though most that have a milder charge's shape do count, as do most pairs with v_O at +2. Such states weren't searched in full. A state's energy is its cell's less the perfect cell's, with its electrons exchanged at the valence band's top and no reservoir for its atoms. Its nearest atoms are in Å from its middle. An atom's moment is the spin in its share of the cell, which can be a neighbour's dangling bond's. A small v is a vacancy.", "notes_with_values_in_HSE06_unless_they_name_another_method": ["Some of these results are doubtful; see the notes after them."], "band_gap_eV": {"HSE06": 2.03, "r2SCAN": 0.79}, "binding_energies": {"at_fixed_charge": [{"reaction": "Cl_O(+1) + Cl_O(+1) → Cl_O–Cl_O(+2)", "binding_eV": {"HSE06": -0.11, "r2SCAN": 0.42, "r2SCAN_in_the_large_cell": 0.49}}, {"reaction": "Cl_O(0) + Cl_O(+1) → Cl_O–Cl_O(+1)", "binding_eV": {"HSE06": 0.8}}, {"reaction": "Cl_O(-1) + Cl_O(+1) → Cl_O–Cl_O(0)", "binding_eV": {"HSE06": 1.31, "r2SCAN": 1.66, "r2SCAN_in_the_large_cell": 1.77}}, {"reaction": "Cl_O(-1) + Cl_O(0) → Cl_O–Cl_O(-1)", "binding_eV": {"HSE06": 1.43, "r2SCAN": 1.09, "r2SCAN_in_the_large_cell": 1.13}}, {"reaction": "Cl_O(-1) + Cl_O(-1) → Cl_O–Cl_O(-2)", "binding_eV": {"HSE06": 0.75, "r2SCAN": 0.45, "r2SCAN_in_the_large_cell": 0.71}}], "by_fermi_level_in_HSE06": [{"fermi_level": "the valence band's top", "reaction": "Cl_O(+1) + Cl_O(+1) → Cl_O–Cl_O(+2)", "binding_eV": {"HSE06": -0.11}}, {"fermi_level": "mid-gap", "reaction": "Cl_O(+1) + Cl_O(+1) + 2 e⁻ → Cl_O–Cl_O(0)", "binding_eV": {"HSE06": 0.8}}, {"fermi_level": "the conduction band's bottom", "reaction": "Cl_O(-1) + Cl_O(-1) → Cl_O–Cl_O(-2)", "binding_eV": {"HSE06": 0.75}}], "between_neutral_defects_in_HSE06": {"binding_eV": {"HSE06": 1.56}, "with_their_carriers_in_the_crystal": []}}, "stable_charges_in_HSE06": [2, 1, 0, -1, -2], "charge_transition_levels": [{"transition": "(+2/+1)", "above_valence_band_eV": {"HSE06": 0.49}, "below_conduction_band_in_HSE06_eV": 1.54}, {"transition": "(+1/0)", "above_valence_band_eV": {"HSE06": 0.64}, "below_conduction_band_in_HSE06_eV": 1.39}, {"transition": "(0/-1)", "above_valence_band_eV": {"HSE06": 1.27, "r2SCAN": 0.59, "r2SCAN_in_the_large_cell": 0.63}, "below_conduction_band_in_HSE06_eV": 0.77}, {"transition": "(-1/-2)", "above_valence_band_eV": {"HSE06": 1.83, "r2SCAN": 1.04, "r2SCAN_in_the_large_cell": 0.97}, "below_conduction_band_in_HSE06_eV": 0.2}], "parts_alone": {"Cl_O": {"stable_charges_in_HSE06": [1, -1], "charge_transition_levels": [{"transition": "(+1/-1)", "above_valence_band_eV": {"HSE06": 1.27, "r2SCAN": 0.21, "r2SCAN_in_the_large_cell": 0.27}, "below_conduction_band_in_HSE06_eV": 0.76}], "levels_of_metastable_charges_between": [{"transition": "(+1/0)", "above_valence_band_eV": {"HSE06": 1.39, "r2SCAN": 0.02, "r2SCAN_in_the_large_cell": -0.01}, "below_conduction_band_in_HSE06_eV": 0.64}, {"transition": "(0/-1)", "above_valence_band_eV": {"HSE06": 1.14, "r2SCAN": 0.4, "r2SCAN_in_the_large_cell": 0.55}, "below_conduction_band_in_HSE06_eV": 0.89}]}}, "states": [{"method": "HSE06", "charge": 2, "stable_for_fermi_levels_eV": [0.0, 0.49], "net_spin_μB": 0, "structure": "One Cu lies between the sites, with 1 O at 1.98 Å, 1 Cl at 2.18 Å and 5 Cu at 2.43 to 2.51 Å. One Cl lies 0.60 Å from a 4-fold site of O, with 4 Cu at 2.18 to 2.25 Å. One Cl lies 0.39 Å from a 4-fold site of O, with 3 Cu at 2.14 Å. A 2-fold site of Cu is empty, 1.99 Å from the Cu, 1.66 Å from the Cl and 1.47 Å from the Cl. Of the host's other atoms, these have drawn together: Cu–Cu from 3.00 to 2.47 Å.", "energy_eV": {"HSE06": -1027.062}, "of_which_Kumagai_Oba_correction_eV": 1.01, "nearest_atoms": ["Cu 0.10 -1.56 0.01", "Cl -1.14 -0.06 -0.99", "Cl 0.96 1.19 0.93", "O 1.19 -2.74 1.16", "Cu 2.22 2.57 -0.10", "Cu 2.35 0.32 2.30", "Cu -0.07 2.57 2.21", "Cu -2.41 -1.50 0.05", "Cu -2.13 0.29 -2.93", "Cu -0.12 -1.41 -2.46", "Cu 2.51 -1.80 0.15", "Cu 0.18 -4.00 0.18", "Cu 0.15 -1.81 2.45"], "next_state_found": {"method": "HSE06", "higher_by_eV": {"HSE06": 0.03}, "net_spin_μB": 0, "structure": "One Cl lies 0.57 Å from a 4-fold site of O, with 4 Cu at 2.17 to 2.25 Å. One Cu lies between the sites, with 1 O at 1.96 Å, 1 Cl at 2.17 Å and 5 Cu at 2.42 to 2.52 Å. One Cl lies 0.39 Å from a 4-fold site of O, with 3 Cu at 2.13 Å. A 2-fold site of Cu is empty, 1.68 Å from the Cl, 1.98 Å from the Cu and 1.45 Å from the Cl. Of the host's other atoms, these have drawn together: Cu–Cu from 3.00 to 2.46 Å."}}, {"method": "HSE06", "charge": 1, "stable_for_fermi_levels_eV": [0.49, 0.64], "net_spin_μB": 1, "structure": "One Cl lies between the sites, with 6 Cu at 2.21 to 2.76 Å and 1 O at 2.80 Å. One Cu lies between the sites, with 2 Cl at 2.21 to 2.78 Å, 5 Cu at 2.36 to 2.66 Å and 2 O at 2.98 to 3.02 Å. One Cl lies on a 4-fold site of O, with 4 Cu at 2.13 to 2.78 Å. A 2-fold site of Cu is empty, 1.70 Å from the Cl, 1.33 Å from the Cu and 1.69 Å from the Cl. A 4-fold site of O is empty, 1.44 Å from the Cl, 1.31 Å from the Cu and 3.53 Å from the Cl. The two empty sites are 1.84 Å apart. Of the host's other atoms, these have drawn together: Cu–Cu from 3.00 to 2.50 Å, Cu–Cu from 3.00 to 2.49 Å and Cu–Cu from 3.00 to 2.51 Å. No atom near it has a moment of 0.1 μB.", "energy_eV": {"HSE06": -1026.576}, "of_which_Kumagai_Oba_correction_eV": 0.317, "nearest_atoms": ["Cl 0.09 0.08 1.38", "Cu -0.72 -0.66 -0.54", "Cl 1.22 1.17 -1.31", "Cu -0.37 -2.20 1.60", "Cu -2.19 -0.37 1.62", "Cu 2.56 0.12 -2.58", "Cu 0.14 2.53 -2.54", "Cu 2.43 2.41 -0.03", "Cu -2.31 -2.31 0.04", "Cu -1.88 0.27 -2.48", "Cu 0.23 -1.89 -2.47"], "next_state_found": {"method": "HSE06", "higher_by_eV": {"HSE06": 0.11}, "net_spin_μB": 1, "structure": "One Cl lies between the sites, with 6 Cu at 2.21 to 2.76 Å and 1 O at 2.76 Å. One Cu lies between the sites, with 2 Cl at 2.21 to 2.66 Å, 5 Cu at 2.36 to 2.75 Å and 2 O at 3.00 to 3.04 Å. One Cl lies on a 4-fold site of O, with 4 Cu at 2.12 to 2.66 Å. A 4-fold site of O is empty, 1.46 Å from the Cl, 1.38 Å from the Cu and 3.55 Å from the Cl. A 2-fold site of Cu is empty, 1.71 Å from the Cl, 1.21 Å from the Cu and 1.71 Å from the Cl. The two empty sites are 1.84 Å apart. Of the host's other atoms, these have drawn together: Cu–Cu from 3.00 to 2.48 Å, Cu–Cu from 3.00 to 2.48 Å, Cu–Cu from 3.00 to 2.50 Å and Cu–Cu from 3.00 to 2.50 Å. No atom near it has a moment of 0.1 μB."}}, {"method": "HSE06", "charge": 0, "stable_for_fermi_levels_eV": [0.64, 1.27], "net_spin_μB": 0, "structure": "One Cu lies between the sites, with 1 O at 2.03 Å, 1 Cl at 2.20 Å and 5 Cu at 2.41 to 2.62 Å. One Cl lies between the sites, with 6 Cu at 2.29 to 2.70 Å and 1 O at 2.84 Å. One Cl lies between the sites, with 4 Cu at 2.20 to 2.52 Å and 1 O at 2.81 Å. A 4-fold site of O is empty, 2.43 Å from the Cu, 1.25 Å from the Cl and 1.93 Å from the Cl. A 2-fold site of Cu is empty, 1.14 Å from the Cu, 3.09 Å from the Cl and 1.06 Å from the Cl. A 4-fold site of O is empty, 2.55 Å from the Cu, 4.26 Å from the Cl and 4.52 Å from the Cl. Of the host's other atoms, these have drawn together: Cu–Cu from 3.00 to 2.52 Å, Cu–Cu from 3.00 to 2.48 Å, Cu–Cu from 3.00 to 2.44 Å, Cu–Cu from 3.00 to 2.48 Å and Cu–Cu from 3.00 to 2.45 Å, and 1 more pairs.", "energy_eV": {"HSE06": -1025.941}, "of_which_Kumagai_Oba_correction_eV": 0, "nearest_atoms": ["Cu -0.30 0.93 -0.90", "Cl 0.78 -1.49 1.51", "Cl -1.72 -0.28 0.25", "Cu 3.21 0.57 -0.54", "Cu 1.49 0.60 -2.51", "Cu 1.50 2.51 -0.57", "Cu 3.23 2.29 -2.28", "Cu 1.26 -1.06 -0.68", "Cu 1.26 0.71 1.12", "O -1.99 1.68 -1.75", "Cu -1.51 -1.83 1.81", "Cu -3.43 -2.02 -0.28", "Cu -3.41 0.22 2.05"], "next_state_found": {"method": "HSE06", "higher_by_eV": {"HSE06": 0.06}, "net_spin_μB": 0, "structure": "One Cl lies between the sites, with 6 Cu at 2.24 to 2.81 Å and 1 O at 2.79 Å. One Cu lies between the sites, with 2 Cl at 2.24 to 2.97 Å and 5 Cu at 2.31 to 2.54 Å. One Cl lies on a 4-fold site of O, with 3 Cu at 2.12 to 2.15 Å. A 2-fold site of Cu is empty, 1.58 Å from the Cl, 1.43 Å from the Cu and 1.77 Å from the Cl. A 4-fold site of O is empty, 1.57 Å from the Cl, 1.23 Å from the Cu and 3.61 Å from the Cl. The two empty sites are 1.84 Å apart. Of the host's other atoms, these have drawn together: Cu–Cu from 3.00 to 2.49 Å, Cu–Cu from 3.00 to 2.47 Å and Cu–Cu from 3.00 to 2.48 Å."}}, {"method": "HSE06", "charge": -1, "stable_for_fermi_levels_eV": [1.27, 1.83], "net_spin_μB": 1, "structure": "One Cu lies between the sites, with 1 O at 2.04 Å, 1 Cl at 2.21 Å and 4 Cu at 2.42 to 2.51 Å. One Cl lies between the sites, with 6 Cu at 2.34 to 2.80 Å and 1 O at 2.85 Å. One Cl lies between the sites, with 4 Cu at 2.19 to 2.48 Å and 2 O at 2.81 to 2.83 Å. A 4-fold site of O is empty, 2.33 Å from the Cu, 1.28 Å from the Cl and 2.02 Å from the Cl. A 2-fold site of Cu is empty, 1.06 Å from the Cu, 3.12 Å from the Cl and 1.15 Å from the Cl. A 4-fold site of O is empty, 2.59 Å from the Cu, 4.42 Å from the Cl and 4.63 Å from the Cl. Of the host's other atoms, these have drawn together: Cu–Cu from 3.00 to 2.44 Å, Cu–Cu from 3.00 to 2.50 Å, Cu–Cu from 3.00 to 2.48 Å, Cu–Cu from 3.00 to 2.51 Å and Cu–Cu from 3.00 to 2.48 Å, and 2 more pairs. Its largest moments, in μB, are 0.10 on Cu.", "energy_eV": {"HSE06": -1024.676}, "of_which_Kumagai_Oba_correction_eV": 0.019, "nearest_atoms": ["Cu -0.27 0.88 -0.87", "Cl 0.69 -1.54 1.58", "Cl -1.79 -0.26 0.24", "Cu 1.55 0.65 -2.47", "Cu 1.55 2.46 -0.62", "Cu 3.24 0.61 -0.59", "Cu 3.35 2.33 -2.32", "Cu 1.29 -1.04 -0.65", "Cu 1.29 0.68 1.09", "O -1.91 1.69 -1.77", "Cu -1.62 -1.81 1.79", "Cu -3.43 -2.01 -0.32", "Cu -3.41 0.25 2.05"], "next_state_found": {"method": "HSE06", "higher_by_eV": {"HSE06": 0.04}, "net_spin_μB": 1, "structure": "One Cu lies between the sites, with 1 O at 2.05 Å, 1 Cl at 2.21 Å and 5 Cu at 2.41 to 2.61 Å. One Cl lies between the sites, with 6 Cu at 2.33 to 2.75 Å and 1 O at 2.84 Å. One Cl lies between the sites, with 4 Cu at 2.18 to 2.53 Å and 1 O at 2.79 Å. A 4-fold site of O is empty, 2.59 Å from the Cu, 4.38 Å from the Cl and 4.60 Å from the Cl. A 2-fold site of Cu is empty, 1.07 Å from the Cu, 3.12 Å from the Cl and 1.14 Å from the Cl. A 4-fold site of O is empty, 2.33 Å from the Cu, 1.29 Å from the Cl and 1.98 Å from the Cl. Of the host's other atoms, these have drawn together: Cu–Cu from 3.00 to 2.45 Å, Cu–Cu from 3.00 to 2.49 Å, Cu–Cu from 3.00 to 2.50 Å, Cu–Cu from 3.00 to 2.49 Å and Cu–Cu from 3.00 to 2.52 Å, and 3 more pairs. Its largest moments, in μB, are 0.10 on Cu."}}, {"method": "HSE06", "charge": -2, "stable_for_fermi_levels_eV": [1.83, 2.03], "net_spin_μB": 0, "structure": "One Cu lies between the sites, with 1 O at 2.05 Å, 1 Cl at 2.23 Å and 5 Cu at 2.41 to 2.64 Å. One Cl lies between the sites, with 6 Cu at 2.32 to 2.83 Å and 1 O at 2.84 Å. One Cl lies between the sites, with 4 Cu at 2.17 to 2.51 Å and 1 O at 2.78 Å. A 4-fold site of O is empty, 2.62 Å from the Cu, 4.51 Å from the Cl and 4.68 Å from the Cl. A 2-fold site of Cu is empty, 1.01 Å from the Cu, 3.15 Å from the Cl and 1.22 Å from the Cl. A 4-fold site of O is empty, 2.27 Å from the Cu, 1.33 Å from the Cl and 2.07 Å from the Cl. Of the host's other atoms, these have drawn together: Cu–Cu from 3.00 to 2.41 Å, Cu–Cu from 3.00 to 2.51 Å, Cu–Cu from 3.00 to 2.51 Å, Cu–Cu from 3.00 to 2.51 Å and Cu–Cu from 3.00 to 2.49 Å, and 4 more pairs.", "energy_eV": {"HSE06": -1022.847}, "of_which_Kumagai_Oba_correction_eV": 0.384, "nearest_atoms": ["Cu 0.75 0.94 0.26", "Cl -1.68 -1.49 -0.65", "Cl -0.09 -0.41 1.82", "Cu 0.67 0.65 -3.22", "Cu 2.45 0.70 -1.54", "Cu 0.71 2.48 -1.59", "Cu 0.61 -0.99 -1.29", "Cu 2.48 2.37 -3.38", "Cu -1.07 0.74 -1.33", "O 1.62 1.79 1.91", "Cu -1.69 -1.86 1.64", "Cu 0.29 -2.13 3.46", "Cu -1.93 0.29 3.36", "Cu -4.06 -1.93 -1.45"], "next_state_found": {"method": "HSE06", "higher_by_eV": {"HSE06": 0.44}, "net_spin_μB": 0, "structure": "One Cu lies between the sites, with 1 Cl at 2.15 Å and 7 Cu at 2.39 to 2.95 Å. One O lies between the sites, with 4 Cu at 1.86 to 2.30 Å. One Cl lies between the sites, with 5 Cu at 2.22 to 2.86 Å. One Cl lies between the sites, with 5 Cu at 2.15 to 2.68 Å. A 4-fold site of O is empty, 2.74 Å from the Cu, 1.55 Å from the O and 5.76 Å from the Cl. A 4-fold site of O is empty, 2.88 Å from the Cu, 4.70 Å from the O and 1.53 Å from the Cl. A 2-fold site of Cu is empty, 1.03 Å from the Cu, 3.29 Å from the O and 4.90 Å from the Cl. A 4-fold site of O is empty, 1.17 Å from the Cu, 5.10 Å from the O and 4.65 Å from the Cl. Of the host's other atoms, these have drawn together: Cu–Cu from 3.00 to 2.40 Å, Cu–Cu from 4.25 to 2.73 Å, Cu–Cu from 3.00 to 2.40 Å, Cu–Cu from 3.00 to 2.50 Å and Cu–Cu from 3.00 to 2.47 Å, and 4 more pairs."}}], "search": {"charges_tried": [-4, -3, -2, -1, 0, 1, 2, 3, 4], "r2SCAN_relaxations_in_the_small_cell": 565, "r2SCAN_relaxations_in_the_main_cell": 72, "HSE06_relaxations": 29}, "host_crystal": {"lattice": "relaxed in r²SCAN", "primitive_cell_Å": ["4.2457 0.0000 0.0000", "0.0000 4.2457 0.0000", "0.0000 0.0000 4.2457"], "atoms_Å": ["Cu 0.0000 0.0000 0.0000", "Cu 0.0000 2.1228 2.1228", "Cu 2.1228 2.1228 0.0000", "Cu 2.1228 0.0000 2.1228", "O 1.0614 1.0614 1.0614", "O 3.1842 3.1842 3.1842"], "static_permittivity_in_r2SCAN_xx_yy_zz": [9.2, 9.2, 9.2], "supercells": {"small": {"atoms": 72, "nearest_image_Å": 10.4}, "main": {"atoms": 120, "nearest_image_Å": 12.7, "matrix": [[-2, 1, 2], [2, -2, 1], [2, 1, 2]], "k_point": [0.23, -0.23, 0.25]}, "large": {"atoms": 240, "nearest_image_Å": 15.9}}}, "notes_on_the_results": {"notes_with_values_in_HSE06_unless_they_name_another_method": ["Cl_O(-1) has more of the host's atoms off their sites than at +1, so its further carriers may be held by the rearranged host as much as by the defect."]}, "run_times": ["search of many r²SCAN relaxations, four at a time, in the small cell, 11 runs (72 atoms): 1,404 to 3,571 s each on 16 vCPUs (AMD EPYC, Intel Xeon).", "r²SCAN relaxation, in the main cell, 73 runs: 57 to 577 s each on 8 vCPUs (AMD EPYC, Intel Xeon).", "HSE06 band edges, in the primitive cell (6 atoms): 10 s on 32 vCPUs (AMD EPYC).", "r²SCAN band edges, in the primitive cell, 2 runs (6 atoms): 4 to 7 s each on 32 vCPUs (AMD EPYC).", "HSE06 relaxation, in the main cell, 30 runs: 5 to 21 s each on one H100.", "r²SCAN relaxation, in the large cell, 6 runs: 5 to 14 s each on one H100."]}